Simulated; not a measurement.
{"material": "amorphous SiO₂/largely crystalline HfO₂ with an oxide layer of 50% Na and 50% Zr", "family": "dipole layers between amorphous silica and largely crystalline hafnia", "design": {"dopant": "Zr", "codopant": "Na", "share": 50}, "added_cations_1e14_per_cm2": {"Na": 3.63, "Zr": 3.63}, "method": "Learned potentials made this structure. NEP89 quenched the two films, and PET-MAD relaxed them, and then, with every mass set to 25 u, melted the middle of the stack at 5000 K, held it at 3200 K for 4.5 ps, cooled it to 1400 K in 9 ps and then to 100 K, and relaxed it. r²SCAN at 500 eV (PAW, Γ point, dipole correction) then relaxed it for up to 12 steps, towards 0.12 eV/Å. Atoms tagged 0 stayed where the potentials put them, and those tagged 2 moved as one body. The undoped stacks' and crystalline oxides' values were calculated beforehand in the DFT code, with the same PAW files. A threshold shift is the vacuum step of a blank, which is the same stack with a layer of HfO₂, less this stack's.", "check_against_measurements": "This method missed its check: for six elements, differences between mean shifts were 0.32 V off, where 0.25 was allowed and predicting no change gives 0.44. That supports a large change's direction, and not its size. The other quantities are unchecked. No measured shift was compared for Na. No measured shift was compared for Zr.", "limits": "There is no silicon channel, gate metal or fixed charge, and the layer was put at the interface by hand. The potentials have no explicit long-range electrostatics. PET-MAD's energies favour large dipoles more than r²SCAN's do, so it probably exaggerates differences between layers. The slab's free faces can set its gap. The melt's height is fixed by an assumed volume for each oxide, which the added thickness mostly repeats.", "note": "This is one small glass. Its step scatters from glass to glass by 0.6 to 1.2 V, depending on the layer, so only the mean of many is a prediction. A state's shares are as the DFT code divides it among the atoms, and another division would give other shares.", "zero_of_the_shifts": "The blank only adds HfO₂ to HfO₂, which should shift nothing, yet its vacuum step lies 0.26 ± 0.05 V from that of the stack with no layer, for an unknown cause. So the zero of these shifts is unsure by about that much, and those from the blank were mostly more negative than the measured ones.", "threshold_shift_of_all_cells_V": {"mean": -0.966, "standard_error": 0.083, "cells": 127, "mean_from_the_stack_with_no_layer": -0.701}, "r2SCAN": {"vacuum_step_hafnia_less_silica_eV": -1.878, "slab_gap_eV": 1.655, "highest_filled_state_shares": {"Si": 0.05, "O": 0.95, "Hf": 0.0, "Zr": 0.0, "Na": 0.0}, "lowest_empty_state_shares": {"Si": 0.0, "O": 0.41, "Hf": 0.12, "Zr": 0.46, "Na": 0.01}, "threshold_shift_V": -0.034, "largest_force_left_eV_per_angstrom": 0.103, "dopants": {"Na": {"effective_coordination_number": 4.5, "oxygen_bond_angstrom": 2.462, "share_of_its_oxygens_on_Si": 0.32, "share_of_its_oxygens_on_Hf": 0.74}, "Zr": {"effective_coordination_number": 4.48, "oxygen_bond_angstrom": 2.024, "share_of_its_oxygens_on_Si": 0.39, "share_of_its_oxygens_on_Hf": 0.61}}, "Si_O_Si_bridges": 42, "oxygens_on_one_Si": 12, "O_O_bonds": 0}, "structure_from_the_learned_potentials": {"cell_angstrom": [10.5, 10.5, 29.0], "elements": "Si Si O O O O Si Si O Si Si Si O O Si O O O O O Si Si Si O Si Si O O Si Si O Si O O O O O Si Si O O O O O O O O O O O Si O Si O O O Si O O O Si O O O O O O O O Si Si O O O O O O O O Hf Hf O Hf Hf O O Hf O O Hf Hf O O O Hf O O O O O O O Hf O O Hf Hf Hf Hf O O Hf Hf O O O Hf Hf O O O O O O Hf O O Hf Hf O O O O Hf O O Hf O O O Hf O Hf O O O Zr Zr O O O Na Zr O Zr Na O O O Na Na O", "tags": "010100010111011111010101011000001110111100011011101101011010000110011010122222112222222112211212121211111112222112212221112122121212211111221111111111111111111111", "positions_angstrom": [[0.085, 1.847, 6.455], [0.127, 9.294, 9.946], [5.733, 1.923, 9.118], [3.322, 3.932, 12.6], [9.48, 2.924, 5.824], [9.494, 8.159, 6.395], [8.336, 3.964, 6.451], [1.664, 0.289, 12.073], [6.788, 7.422, 6.166], [2.663, 3.068, 11.406], [6.829, 0.98, 9.907], [10.455, 1.19, 14.69], [6.843, 3.628, 5.876], [3.154, 6.907, 11.493], [4.736, 7.247, 11.306], [2.692, 1.492, 11.675], [5.707, 5.932, 11.502], [4.228, 0.608, 13.863], [8.656, 5.58, 6.347], [3.517, 3.372, 15.242], [0.212, 9.227, 6.746], [0.147, 4.623, 11.009], [4.4, 2.756, 8.723], [9.776, 6.832, 14.1], [8.275, 7.118, 6.827], [7.951, 9.091, 8.822], [0.845, 0.642, 13.452], [4.267, 8.167, 5.384], [3.259, 9.254, 6.134], [3.869, 7.798, 8.503], [1.657, 8.867, 6.023], [5.261, 3.991, 6.138], [4.874, 5.393, 13.953], [6.984, 10.03, 13.741], [0.683, 0.085, 10.778], [4.216, 2.88, 5.512], [2.196, 5.372, 14.667], [6.031, 5.012, 12.855], [6.838, 8.49, 13.213], [3.521, 3.312, 10.017], [1.594, 2.156, 5.906], [10.28, 0.24, 6.259], [2.362, 7.375, 8.93], [4.855, 7.825, 9.813], [0.647, 2.44, 15.455], [8.092, 7.309, 8.448], [8.325, 1.636, 9.622], [1.076, 3.444, 11.59], [4.712, 9.057, 15.929], [3.715, 9.208, 7.705], [8.759, 6.394, 12.949], [9.039, 9.177, 10.045], [5.203, 6.975, 6.063], [5.285, 8.35, 12.457], [8.313, 3.641, 8.032], [6.459, 1.026, 11.471], [3.488, 4.52, 14.101], [0.012, 2.103, 8.057], [8.116, 9.875, 7.496], [4.516, 6.73, 7.503], [3.172, 1.799, 6.183], [5.078, 5.465, 5.438], [3.427, 1.845, 7.794], [1.225, 5.555, 10.28], [9.668, 3.881, 9.995], [3.462, 0.288, 5.627], [4.916, 3.97, 7.75], [6.0, 3.44, 12.646], [6.69, 9.882, 9.56], [9.313, 2.744, 8.925], [1.886, 7.002, 10.425], [0.502, 9.185, 8.365], [5.891, 5.836, 19.484], [4.387, 4.243, 21.803], [1.91, 2.488, 23.561], [4.719, 5.993, 23.615], [9.969, 2.486, 23.615], [1.91, 5.99, 23.562], [2.152, 8.41, 14.834], [6.271, 7.717, 16.396], [3.276, 9.49, 22.088], [7.159, 9.492, 23.559], [5.864, 7.739, 23.189], [0.612, 4.235, 23.19], [4.386, 0.741, 21.804], [1.859, 7.741, 21.602], [0.612, 7.736, 23.189], [10.492, 0.464, 18.77], [2.739, 0.535, 17.546], [0.615, 0.736, 23.191], [8.527, 9.489, 22.088], [9.482, 7.968, 19.044], [5.521, 8.077, 18.392], [9.639, 0.737, 21.803], [1.77, 3.861, 16.273], [7.109, 7.736, 21.602], [2.908, 2.478, 19.975], [1.91, 9.488, 23.561], [7.82, 9.635, 19.6], [7.161, 5.992, 23.562], [10.405, 7.888, 16.819], [2.964, 9.662, 19.804], [2.004, 4.31, 19.517], [5.355, 5.954, 16.614], [8.408, 5.928, 19.986], [9.411, 9.489, 17.742], [9.651, 6.155, 18.013], [3.275, 5.992, 22.088], [5.862, 0.739, 23.19], [4.718, 9.489, 23.615], [7.157, 2.488, 23.56], [7.282, 7.603, 19.446], [3.9, 9.42, 17.859], [9.97, 5.987, 23.613], [1.859, 4.239, 21.605], [2.958, 7.625, 17.763], [8.526, 2.486, 22.089], [8.526, 5.987, 22.088], [4.716, 2.493, 23.616], [6.65, 7.556, 14.483], [0.394, 5.341, 16.512], [8.493, 2.467, 19.942], [9.637, 4.235, 21.804], [6.021, 2.796, 18.945], [3.276, 2.492, 22.088], [7.109, 0.738, 21.604], [8.564, 4.188, 17.895], [5.861, 4.24, 23.191], [7.129, 4.309, 19.501], [7.106, 4.241, 21.605], [0.466, 5.492, 19.307], [1.859, 0.742, 21.603], [9.637, 7.738, 21.801], [4.244, 6.201, 18.254], [7.729, 9.269, 16.581], [3.174, 5.868, 20.001], [6.815, 0.949, 19.348], [6.431, 1.872, 15.216], [4.388, 7.741, 21.801], [9.969, 9.487, 23.615], [1.951, 0.828, 19.326], [7.731, 6.812, 17.555], [7.831, 0.505, 15.478], [5.351, 0.234, 18.393], [8.955, 1.594, 14.208], [2.591, 9.517, 12.361], [9.544, 2.411, 18.244], [5.852, 1.522, 13.26], [7.544, 5.362, 13.38], [3.056, 4.547, 17.745], [8.106, 1.128, 17.568], [7.412, 5.354, 9.519], [3.732, 9.23, 13.993], [7.992, 7.737, 12.334], [0.861, 7.021, 15.282], [1.43, 7.674, 19.509], [0.99, 2.96, 18.151], [9.637, 5.551, 11.867], [9.975, 0.094, 15.862], [4.608, 2.042, 16.963], [6.796, 4.308, 15.778], [0.746, 8.046, 10.812]]}, "structure_after_r2SCAN": {"cell_angstrom": [10.5, 10.5, 29.0], "elements": "Si Si O O O O Si Si O Si Si Si O O Si O O O O O Si Si Si O Si Si O O Si Si O Si O O O O O Si Si O O O O O O O O O O O Si O Si O O O Si O O O Si O O O O O O O O Si Si O O O O O O O O Hf Hf O Hf Hf O O Hf O O Hf Hf O O O Hf O O O O O O O Hf O O Hf Hf Hf Hf O O Hf Hf O O O Hf Hf O O O O O O Hf O O Hf Hf O O O O Hf O O Hf O O O Hf O Hf O O O Zr Zr O O O Na Zr O Zr Na O O O Na Na O", "tags": "010100010111011111010101011000001110111100011011101101011010000110011010122222112222222112211212121211111112222112212221112122121212211111221111111111111111111111", "positions_angstrom": [[0.085, 1.847, 6.455], [0.177, 9.242, 9.952], [5.733, 1.923, 9.118], [3.356, 3.94, 12.493], [9.48, 2.924, 5.824], [9.494, 8.159, 6.395], [8.336, 3.964, 6.451], [1.862, 0.182, 12.028], [6.788, 7.422, 6.166], [2.717, 2.992, 11.365], [6.835, 0.983, 9.915], [10.668, 0.981, 14.676], [6.843, 3.628, 5.876], [3.22, 6.826, 11.464], [4.8, 7.152, 11.248], [2.863, 1.427, 11.673], [5.782, 5.828, 11.41], [4.307, 0.449, 13.967], [8.656, 5.58, 6.347], [3.697, 3.276, 15.074], [0.212, 9.227, 6.746], [0.239, 4.531, 10.991], [4.4, 2.756, 8.723], [9.794, 6.76, 14.134], [8.275, 7.118, 6.827], [7.991, 9.122, 8.85], [1.07, 0.505, 13.428], [4.267, 8.167, 5.384], [3.259, 9.254, 6.134], [3.869, 7.798, 8.503], [1.657, 8.867, 6.023], [5.261, 3.991, 6.138], [4.889, 5.489, 13.82], [7.119, 9.914, 13.621], [0.839, -0.002, 10.766], [4.216, 2.88, 5.512], [2.299, 5.243, 14.598], [6.088, 4.979, 12.819], [6.973, 8.383, 13.086], [3.528, 3.31, 9.987], [1.594, 2.156, 5.906], [10.28, 0.24, 6.259], [2.362, 7.375, 8.93], [4.883, 7.8, 9.789], [0.821, 2.2, 15.528], [8.092, 7.309, 8.448], [8.327, 1.662, 9.66], [1.115, 3.288, 11.523], [4.938, 8.8, 15.824], [3.715, 9.208, 7.705], [8.858, 6.308, 12.916], [9.089, 9.161, 10.084], [5.203, 6.975, 6.063], [5.407, 8.228, 12.395], [8.313, 3.641, 8.032], [6.456, 1.09, 11.484], [3.61, 4.476, 13.987], [0.012, 2.103, 8.057], [8.171, 9.932, 7.561], [4.516, 6.73, 7.503], [3.172, 1.799, 6.183], [5.078, 5.465, 5.438], [3.427, 1.845, 7.794], [1.325, 5.462, 10.275], [9.694, 3.895, 9.975], [3.462, 0.288, 5.627], [4.916, 3.97, 7.75], [5.969, 3.396, 12.829], [6.728, 9.866, 9.658], [9.313, 2.744, 8.925], [1.928, 6.936, 10.419], [0.502, 9.185, 8.365], [6.172, 5.592, 19.361], [4.678, 4.008, 21.684], [2.202, 2.253, 23.442], [5.011, 5.758, 23.496], [10.26, 2.25, 23.496], [2.202, 5.755, 23.443], [2.282, 8.234, 14.735], [6.536, 7.482, 16.275], [3.568, 9.255, 21.969], [7.451, 9.256, 23.44], [6.156, 7.504, 23.07], [0.904, 4.0, 23.072], [4.678, 0.506, 21.685], [2.15, 7.505, 21.483], [0.903, 7.501, 23.07], [10.765, 0.242, 18.644], [3.023, 0.317, 17.441], [0.906, 0.501, 23.072], [8.819, 9.254, 21.969], [9.694, 7.744, 18.971], [5.781, 7.831, 18.27], [9.93, 0.502, 21.684], [1.979, 3.696, 16.179], [7.401, 7.501, 21.483], [3.201, 2.245, 19.861], [2.202, 9.253, 23.442], [8.074, 9.408, 19.492], [7.452, 5.756, 23.443], [10.693, 7.681, 16.812], [3.245, 9.442, 19.69], [2.286, 4.087, 19.417], [5.639, 5.703, 16.479], [8.687, 5.681, 19.865], [9.639, 9.275, 17.659], [9.905, 5.927, 17.952], [3.567, 5.757, 21.969], [6.153, 0.504, 23.071], [5.01, 9.254, 23.496], [7.448, 2.253, 23.441], [7.536, 7.364, 19.331], [4.175, 9.189, 17.751], [10.261, 5.752, 23.494], [2.151, 4.004, 21.486], [3.236, 7.386, 17.656], [8.817, 2.251, 21.97], [8.818, 5.752, 21.969], [5.008, 2.257, 23.497], [6.861, 7.432, 14.351], [0.571, 5.13, 16.404], [8.792, 2.24, 19.814], [9.928, 4.0, 21.685], [6.289, 2.561, 18.85], [3.568, 2.256, 21.969], [7.4, 0.503, 21.485], [8.828, 3.946, 17.774], [6.153, 4.005, 23.072], [7.409, 4.066, 19.381], [7.398, 4.005, 21.486], [0.767, 5.293, 19.208], [2.151, 0.506, 21.484], [9.929, 7.503, 21.682], [4.521, 5.959, 18.122], [7.97, 9.038, 16.474], [3.481, 5.624, 19.883], [7.099, 0.717, 19.228], [6.634, 1.666, 15.202], [4.679, 7.506, 21.682], [10.26, 9.252, 23.496], [2.227, 0.609, 19.209], [7.993, 6.578, 17.436], [8.026, 0.28, 15.366], [5.652, -0.016, 18.27], [9.179, 1.437, 14.209], [2.808, 9.415, 12.269], [9.829, 2.177, 18.09], [5.866, 1.437, 13.301], [7.637, 5.251, 13.269], [3.302, 4.323, 17.616], [8.368, 0.88, 17.466], [7.498, 5.376, 9.511], [3.869, 9.058, 13.952], [8.126, 7.622, 12.208], [0.984, 6.853, 15.192], [1.714, 7.462, 19.378], [1.262, 2.745, 18.095], [9.827, 5.452, 11.942], [10.192, -0.191, 15.751], [4.856, 1.867, 16.917], [7.171, 4.035, 15.693], [0.765, 7.958, 10.812]]}, "run_times": ["melt and quench of 2 cells with the learned potential PET-MAD, 64 runs (162 atoms): 2,088 to 6,656 s each on 4 vCPUs (AMD EPYC, Intel Xeon).", "r²SCAN relaxation, 127 runs (162 atoms): 109 to 982 s each on 16 vCPUs (AMD EPYC, Intel Xeon).", "HSE06 single point, 4 runs (162 atoms): 477 to 1,001 s each on 16 vCPUs (AMD EPYC, Intel Xeon)."]}